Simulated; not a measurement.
{"formula": "Ga2SbAs", "space_group": "P-4m2", "property": "barrier to an atom's migration", "of": {"atom": "As", "mechanism": "interstitial", "path": "the easiest"}, "method": {"name": "r²SCAN+rVV10 in a supercell, on paths from nudged elastic bands in the learned potential PET-MAD", "program": "The DFT code, with UPET 0.3.1 and ASE 3.30 for the paths", "known_error": "For insulators' own interstitials we have compared only four barriers with measurements, and plain r²SCAN was 0.2 to 0.4 eV too low for F in three fluorites, and 0.06 for Ag in AgBr."}, "notes": ["The barrier is the least energy, above the lowest form of one isolated interstitial, at which the hops that were found join into an endless path. The energy to make the interstitial, its binding to other defects, and zero-point motion are left out.", "The supercell has 64 atoms and repeats every 11.8 Å, with the crystal's lattice held. The supercell is neutral, but its interstitial may pass charge to the crystal's bands, and a real one may be charged.", "The potential's own values and the hops' lengths come from structures that the learned potential PET-MAD relaxed and DFT didn't. The potential was trained on r²SCAN.", "The atoms may move in turn, so at the saddle the one that moves farthest needn't be in the bottleneck.", "For such a defect a potential can be much farther from DFT than for a simple ion in a salt.", "Fixed settings of the search for hops, unless a run says otherwise: BFGS relaxes the defect's forms to 0.015 eV/Å or for 150 steps, whichever comes first. A band starts with 5 to 9 images between its ends, and has springs of 1 eV/Å² and the improved tangent. FIRE moves it to 0.3 eV/Å or for 25 steps, and then, with its top image climbing and looser limits for the others, to 0.04 eV/Å or for 80 steps. A band that passes a resting place is split there. A top image that hasn't settled is then moved on its own, by BFGS. A hop is given up if its ends relax to other places, if over 0.12 eV/Å is left on its top image, or if an atom jumps over 2.2 Å between images. In a larger cell BFGS relaxes each form and saddle to 0.01 eV/Å or for 110 steps, with a saddle kept from moving along its band. Any band still running 120 minutes into the search is stopped, and so is any relaxation at 180 minutes.", "Fixed settings of DFT's correction of a hop: it takes up to 10 quasi-Newton steps, which start from the potential's force constants and move no atom over 0.2 Å. They end once the next is predicted to change the energy by under 0.02 eV, or 0.06 after the last that is allowed, and that change is added. A saddle whose first forces reach 0.15 eV/Å (rms) is also tested by a step off it, if any step is left.", "The values leave out spin–orbit coupling.", "The remaining notes are on the crystal's structure and ground state.", "The ground state's two gaps alone don't show whether spin–orbit coupling has inverted the bands.", "With spin–orbit coupling a gap in r²SCAN+rVV10 is usually too narrow, unless the bands are inverted, so it needn't be nearer the real one than the gap without."], "caution": "Some of these results are doubtful; see the notes after them.", "structure": {"cell": {"a": 4.157, "c": 5.88}, "sites": [["Ga", "2g", 0, 0.5, 0.2672], ["Sb", "1a", 0, 0, 0], ["As", "1c", 0.5, 0.5, 0.5]], "relaxed_in": "r²SCAN+rVV10", "starting_structure": "an ordered model of a disordered alloy, made by putting other elements into a structure from the Materials Project or the Crystallography Open Database and relaxing it with the learned potential PET-OMat"}, "values": {"barrier_eV": 0.91, "path_crosses_the_crystal": "in the ab plane", "hops_calculated_in_DFT": [{"between": "form A and form B", "atoms_move_by_Å": [1.98, 1.31, 1.27], "saddle_above_the_lowest_form_eV": 0.91}, {"between": "form B and form B", "atoms_move_by_Å": [1.77, 1.31, 1.28], "saddle_above_the_lowest_form_eV": 0.91}, {"between": "form D and form D", "length_Å": 1.95, "direction": "along a", "saddle_above_the_lowest_form_eV": 0.98}, {"between": "form C and form C", "length_Å": 2.44, "saddle_above_the_lowest_form_eV": 1.81}], "energy_above_the_lowest_form_eV": {"form A": 0.0, "form B": 0.35, "form C": 0.44, "form D": 0.58}, "neighbours_of_the_atom_that_moves_farthest": {"at_the_limiting_saddle": "1 Ga at 2.29 Å and 2 As at 2.55 Å", "nearest_other_atom_there": "Ga at 2.89 Å", "nearest_Ga_there_had_they_not_moved": "1.74 Å"}, "by_the_learned_potential_alone": {"barrier_without_size_correction_eV": 0.84, "energies_along_the_limiting_hop_without_size_correction_eV": [0.0, 0.06, 0.19, 0.24, 0.07, 0.85, 0.5, 0.2, 0.12], "limiting_hop_bows_by_Å": 0.2}}, "ground_state": {"method": "r²SCAN+rVV10", "program": "dft", "energy_above_hull_meV_per_atom": 35, "magnetic_order": "none"}, "notes_on_the_results": {"notes": ["As the potential relaxes it in this supercell, without DFT, the interstitial can rest in several forms. Form A is a pair of As atoms 2.34 Å apart, in place of one on a site of As. Form B, which is 0.12 eV higher, is a pair of As atoms 2.38 Å apart, in place of one on a site of As. Form C, which is 0.32 eV higher, is at (0.38, 0.50, 0.20), with 1 Ga at 2.33 Å and 1 As at 2.35 Å. Form D, which is 0.43 eV higher, is at (0.23, 0.50, 0.04), with 1 Ga at 2.31 Å and 2 Sb at 2.58 Å.", "The path passes a resting place that DFT didn't calculate, and that the potential, on a structure that it alone relaxed, puts within 0.07 eV of the lowest form. If DFT had it lower than that form, the barrier would be higher by the difference.", "The barrier isn't corrected for the strain between the defect and its periodic copies, which is often worth 0.1 eV. The potential's correction, from a cell of 256 atoms (20.4 Å), wasn't applied, since the potential is too far from r²SCAN+rVV10 here.", "In the potential, and before any correction for the cell's size, the limiting hop has a resting place on the way, 0.78 eV below the saddle.", "With the interstitial at rest the supercell has an empty level that is no higher than the top of the crystal's valence band, so the interstitial itself is probably charged.", "The supercell's net moment is 0.8 μB with the interstitial at rest, and 1.0 at the saddle. Each was started from one pattern of spins, and other states of the spins or orbitals, which weren't searched, could shift the barrier.", "On the potential's interstitial and saddle, r²SCAN+rVV10 found forces of 0.07 eV/Å (rms). Relaxing them in r²SCAN+rVV10 moved atoms by up to 0.20 Å. That took 1 step for the interstitial and 1 step for the saddle.", "Joining hops into one network in all three directions takes 1.81 eV, by a calculation that rests partly on structures which only the potential relaxed.", "In the supercell the potential has 0.84 eV for the saddle that limits its own easiest path, and on the same structures, with no atom moved, a second potential, PET-OMat, has 0.82 eV.", "The search follows a limited number of forms and hops, and can miss a lower path. Of 21 candidate hops, 15 were followed to a saddle, and 7 of those proved to be several hops in a row.", "The remaining notes are on the crystal's structure and ground state.", "In r²SCAN+rVV10, a gap as narrow as this crystal's is often half the real one, or less."]}, "run_times": {"this_property": ["The learned potential PET-MAD, relaxations and nudged elastic bands for an interstitial's hops (65 atoms, at least 15 paths, minima and saddles relaxed again with 257 atoms): 27 min on 16 vCPUs (Intel Xeon).", "The learned potential PET-MAD, finite-difference Hessian to precondition DFT's steps, 8 runs (65 atoms): 46 to 61 s each on 4 vCPUs (AMD EPYC), summing to 7.2 min.", "r²SCAN+rVV10 single point, 19 runs (65 atoms, 3 k-points, spin-polarised): 27 to 47 s each on 16 vCPUs, summing to 11 min.", "Together these used 10 vCPU-hours."]}}